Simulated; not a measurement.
{"formula": "InGa2MoO6", "space_group": "C2/c", "property": "relaxed structure and formation energy", "method": {"name": "r²SCAN+U (U = 2.7 eV on Mo)", "program": "our DFT code", "known_error": "On oxides and halides with a U in our tests, it missed measured formation enthalpies by 0.03 eV per atom and volumes by 1% on average. Its competing phases and elements may have used any of our builds. Put on one zero, their energies agreed within 0.13 meV per atom in nine of ten, but about one magnetic run in fifty ended in another state."}, "notes": ["A learned potential took the relaxation's first steps, and DFT finished it. No distortion of lower symmetry was looked for, except any that an order of spins or orbitals brings, so the crystal may be unstable against one.", "The hull is built from a list of measured and predicted phases of these elements, in the same method. Most of those were relaxed by a learned potential and then loosely by DFT, which in a few left the potential's cell as it was.", "The energies of the metals with a U, and of O₂, F₂ and Cl₂, each have a shift that is fitted to measured formation enthalpies.", "A label such as O1 counts that element's sites, in the structure's order.", "Our list of phases has no other structure of this formula, so none was compared.", "In r²SCAN+U, our DFT code puts Mo₂O₃, of which our lists have no measured sample, 0.2 eV per Mo below a mixture of Mo and MoO₂, with the metal at its fitted energy. VASP, whose U acts on other orbitals, puts it 0.1 eV above. So the energy of a reaction in which trivalent Mo changes its valence is unsure by a few tenths of an eV per Mo, which can bear on the energy above the hull. The U also works against Mo–Mo bonds, and removes the pairs of MoO₂'s measured structure.", "The gap in r²SCAN+U may be too narrow, but a U on Mo or W can also open a gap in a crystal that is really a metal.", "r²SCAN+U can choose the wrong magnetic order, or give one to a crystal that really has none."], "structure": {"cell": {"a": 9.703, "b": 9.253, "c": 5.492, "beta": 99.87}, "sites": [["In", "4e", 0, 0.0945, 0.25], ["Ga", "8f", 0.1888, 0.4103, 0.3001], ["Mo", "4e", 0, 0.7248, 0.25], ["O", "8f", 0.1147, 0.093, 0.6302], ["O", "8f", 0.1163, 0.258, 0.1121], ["O", "8f", 0.1373, 0.4258, 0.6109]], "relaxed_in": "r²SCAN+U (U = 2.7 eV on Mo)", "before_relaxation": {"source": "a calculated one from the Alexandria database", "space_group": "C2/c", "cell": {"a": 9.846, "b": 9.391, "c": 5.565, "beta": 99.98}, "sites": [["In", "4e", 0, 0.095, 0.25], ["Ga", "8f", 0.1889, 0.4103, 0.3009], ["Mo", "4e", 0, 0.7241, 0.25], ["O", "8f", 0.1145, 0.0931, 0.6306], ["O", "8f", 0.1164, 0.2586, 0.1132], ["O", "8f", 0.1378, 0.4262, 0.6115]]}}, "values": {"formation_energy_eV_per_atom": -2.043, "energy_above_hull_meV_per_atom": 17, "band_gap_eV": 1.44, "gap_is_direct": false, "least_direct_gap_eV": 1.9, "density_g_per_cm3": 6.1, "volume_Å3_per_atom": 12.14, "magnetic_order": "antiferromagnetic", "kind_of_order_is_decided_in_this_method": true, "net_moment_μB_per_formula_unit": 0.0, "dimensions_of_bonding": 3, "is_polar": false, "nearest_neighbours_Å": {"Ga–O": 1.82, "In–O": 2.1, "Mo–O": 2.12}, "neighbours": {"In": "6 O (2 at 2.10, 2 at 2.19 and 2 at 2.22 Å) [InO₆ octahedron, angles 77 to 98°]", "Ga": "4 O (1 at 1.82, 2 at 1.86 and 1 at 1.88 Å) [GaO₄ tetrahedron, angles 104 to 116°]", "Mo": "6 O (2 at 2.12, 2 at 2.16 and 2 at 2.18 Å) [MoO₆ octahedron, angles 79 to 100°]", "O1": "1 Ga at 1.88 Å, 1 Mo at 2.18 Å and 2 In at 2.19 and 2.22 Å", "O2": "1 Ga at 1.82 Å, 1 In at 2.10 Å and 1 Mo at 2.12 Å", "O3": "2 Ga at 1.86 Å (119° apart) and 1 Mo at 2.16 Å"}, "shortest_distances_of_other_pairs_Å": {"Ga–Ga": 3.21, "In–Mo": 3.22, "In–In": 3.26, "Ga–Mo": 3.42, "In–Ga": 3.43}, "lowest_mixture_of_other_formulas": [{"formula": "InGaO3", "space_group": "P6_3/mmc", "share_of_atoms": 0.5, "formation_energy_eV_per_atom": -2.06, "structure_is_from": "the Materials Project"}, {"formula": "GaMoO3", "space_group": "C2/m", "share_of_atoms": 0.5, "formation_energy_eV_per_atom": -2.059, "structure_is_from": "our own calculations"}], "energy_above_that_mixture_meV_per_atom": 17}, "notes_on_the_results": {"notes": ["Through its 6 O, In shares edges with 2 In and 3 Mo, and corners with 6 Ga. Through its 4 O, Ga shares corners with 3 In, 2 Ga (Ga–O–Ga 119°) and 4 Mo. Through its 6 O, Mo shares edges with 3 In, and corners with 8 Ga.", "The formation energy is relative to tetragonal In, α-Ga, Mo's fitted energy and O₂'s fitted energy.", "Occupations of the d shells' natural orbitals, out of 1 for each spin, with U = 2.7 eV on Mo: Mo, majority 0.99 × 3, 0.29, 0.27 and minority 0.25, 0.23, 0.09, 0.08 × 2.", "The band gap is indirect, from the zone-boundary point k = (1, 0, −0.5) to Γ. The least direct gap lies at Γ. Here k is in the reciprocal axes of the conventional cell."]}, "run_times": {"relaxation_and_ground_state": ["The learned potential PET-MAD, first guess at the structure, which DFT may not use (20 atoms): 17 s on 4 vCPUs (Intel Xeon).", "Our DFT code, r²SCAN+U single point, 8 runs (20 atoms): from 10 s (40 k-points, light settings) to 21 s (40 k-points, spin-polarised, light settings) on 4 vCPUs (AMD EPYC), summing to 2.1 min.", "Our DFT code, r²SCAN+U single point, 10 runs (spin-polarised): from 8 s (40 atoms, 20 k-points, light settings) to 33 s (20 atoms, 180 k-points) on 16 vCPUs (AMD EPYC), summing to 2.5 min.", "Our DFT code, r²SCAN+U relaxation (20 atoms, 90 k-points, spin-polarised, 6 steps): 19 s on 16 vCPUs (AMD EPYC).", "Our DFT code, r²SCAN+U single point with band energies, 2 runs (20 atoms, 180 k-points, spin-polarised): 26 s (bands at 10 k-points) and 57 s (bands at 84 k-points) on 16 vCPUs (AMD EPYC).", "Together these used 77 vCPU-minutes."]}}